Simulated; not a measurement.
{"formula": "Ba2GeSb4S10", "space_group": "P4_2/mbc", "property": "point defect", "of": {"defect": "S vacancy", "site": ["S", "16i", 0.021, 0.3185, 0.1335]}, "method": {"name": "HSE06 supercell at one k-point, with the atoms held where r²SCAN+rVV10 left them after a search in PBEsol, and corrected for its size", "program": "VASP 6.6.1, with our DFT code for the band gap and the permittivities, and pydefect 0.10.1 for the correction", "known_error": "Seven anion vacancies' levels were 0.5 eV from measured ones on average."}, "notes": ["Charges from +2 to 0 were calculated, in a supercell of 68 atoms whose images lie 11.4 Å apart. There, at one mean-value k-point, away from Γ, VASP relaxed nine defect structures with PBEsol, and then, with r²SCAN+rVV10, the best at each charge that the defect held. A relaxation stops, often at its first step in the second functional, once it is predicted to gain under 4 meV more in the first or 8 meV in the second, and that gain is counted. One that runs out of steps may have up to 50 meV left. The size correction (after Kumagai and Oba) uses a static permittivity of 18 to 26 by axis. Of three sites it is on the one that is lowest at a charge of +2, by 0.07 and 0.19 eV in PBEsol. Its other charges were started only there, and on another site its levels may differ.", "VASP then ran HSE06 on three of the defect's structures and on the perfect cell, with the atoms held. Those are the states that were stable in r²SCAN or might become so, and the hybrid hasn't tested any other charge. The valence-band top is the perfect cell's highest level, moved by r²SCAN's step from its k-point to the true top, and the gap of 1.9 eV is HSE06's by our DFT code. These values leave out spin–orbit coupling, which hardly changes the ground state's gap.", "The remaining notes are on the crystal's structure and ground state.", "The gap in r²SCAN+rVV10 is typically 20 to 30% too narrow, by our tests."], "caution": "Some of these results are doubtful; see the notes after them.", "structure": {"cell": {"a": 11.393, "c": 13.569}, "sites": [["Ba", "8g", 0.2334, 0.7334, 0.25], ["Ge", "4b", 0, 0, 0.25], ["Sb", "8h", 0.039, 0.845, 0], ["Sb", "8h", 0.1309, 0.4126, 0], ["S", "8h", 0.2306, 0.7437, 0], ["S", "16i", 0.0192, 0.1531, 0.3492], ["S", "16i", 0.021, 0.3185, 0.1335]], "relaxed_in": "r²SCAN+rVV10", "starting_structure": "a measured one from the Crystallography Open Database"}, "values": {"host_band_gap_eV": 1.85, "stable_charges": [2, 0], "further_charges_may_be_stable": true, "transition_levels": [{"charges": "+2/0", "above_valence_band_eV": 0.65, "below_conduction_band_eV": 1.2}]}, "ground_state": {"method": "r²SCAN+rVV10", "program": "our DFT code", "energy_above_hull_meV_per_atom": 0, "magnetic_order": "none"}, "notes_on_the_results": {"notes": ["As the Fermi level rises through the gap, the defect's charge seems to go from +2 to 0. (+2/0) lies 0.65 eV above the valence-band top and 1.20 eV below the conduction-band bottom. It takes more than one electron at once, but there the charge +1 lies 0.09 eV higher, so near that a negative U isn't shown. No negative state was found to be stable in the gap.", "Counting from the valence-band top, the study from r²SCAN+rVV10's energies, in the same gap, has (+2/0) at 0.61 eV.", "At a charge of +2, its 2 nearest Sb (at first 2.45 to 2.69 Å away) move by 0.3 to 0.6 Å outwards. At a charge of 0, its 2 nearest Sb (at first 2.45 to 2.69 Å away) move by up to 0.5 Å inwards.", "No run was made at a negative charge, since the search stops where PBEsol shows no level of the defect's own for more electrons, so such a state isn't ruled out.", "The study in r²SCAN has these doubts, which the hybrid hasn't tested. A separate search, for the crystal's doping limits, found this defect lower, with a formation energy at the valence-band top of 3.72 eV at a charge of −2, though perhaps on another site. So a stable charge or a level may be missing or wrong here."]}, "run_times": {"this_property": ["Our DFT code, r²SCAN single point, 2 runs (68 atoms): 13 s (8 k-points) and 27 s (36 k-points) on 16 vCPUs (AMD EPYC).", "Our DFT code, r²SCAN single point with band energies, 3 runs (68 atoms): from 19 s (8 k-points, bands at 3 k-points) to 44 s (8 k-points, bands at 21 k-points) on 16 vCPUs (AMD EPYC), summing to 94 s.", "Our DFT code, HSE06 single point (68 atoms, 2 k-points): 6.5 min on 32 vCPUs (AMD EPYC).", "Our DFT code, r²SCAN DFPT Γ-point phonons, permittivity and Born charges with their ground state (68 atoms, 3×3×3 k-mesh, further k-points of its own for the field's response): 12 min on 16 vCPUs (AMD EPYC).", "pydefect, finite-size charge corrections, 10 runs: 2 to 3 s each on 4 vCPUs, summing to 25 s.", "Its runs, timed or not, include those on the perfect crystal, and the semilocal search for the defect's structures."]}}